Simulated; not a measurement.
{"series": "Binding of I⁻, to give M(I) with 3 × iodide, at a net charge of −2", "what_changes": "the element M", "about": "These values are gathered from the members' own records, and the series may have further members that aren't given here. A pair of members is compared in the methods that have both. The methods disagree on it if two put it in opposite orders, each by more than any stated margin, and it's otherwise too close to tell if one is within that margin. Signs are counted likewise. A percentage is null where the mean size is within the margin. Agreement between methods doesn't show that they're right.", "quantities": [{"quantity": "log₁₀ K of binding, with 12 outer waters", "methods_and_checks": ["Single points in def2-TZVPD and SMD water, with any CCSD(T) in a local approximation (DLPNO) and near its basis limit, on B3LYP-D4's structures and vibrations of the lowest forms that a learned potential proposed, at 25 °C. Any CCSD(T) has ωB97M-V's outer waters. All methods share their arrangements, which scatter by about 6 kJ/mol a solute, so small differences between members may be chance. Against 553 binding constants that were measured, or follow from measured constants, ωB97M-V's values with 12 outer waters were 2.5 powers of ten off on average (50% of their mean size), with a mean error of +1.8. The other methods' average misses were: PBE0-D3(BJ) 3.3, r²SCAN-D4 2.9, CCSD(T) 2.5 (on 131). Between like-charged cases that differ only in the ion or the ligand, the 2741 changes were off by 67% of their measured mean size, and 92% of the 1754 of a power of ten or more had the right sign. Within one oxidation state, the 2708 changes were off by 67% of their measured mean size, and 92% of the 1736 of a power of ten or more had the right sign. The check of ωB97M-V, whose marks were 2 powers of ten, 50% and 85%, was missed."], "members": [{"member": "Ag", "note": "[AgI₂(H₂O)]⁻ + I⁻ ⇌ [AgI₃]²⁻ + H₂O.", "ωB97M-V": 0.4, "PBE0-D3(BJ)": 0.3, "r²SCAN-D4": -0.4}, {"member": "Au", "note": "[AuI₂]⁻ + I⁻ ⇌ [AuI₃]²⁻. Its record lists a doubt.", "ωB97M-V": -4.9, "PBE0-D3(BJ)": -5.8, "r²SCAN-D4": -6.9, "CCSD(T)": -7.0}], "agreement": {"margin": 0.5, "all methods": {"on_each_member's_sign": {"agree": 1, "disagree": 0, "too_close_to_tell": 1}, "on_each_pair's_order": {"agree": 1, "disagree": 0}}, "PBE0-D3(BJ) against ωB97M-V": {"on_each_member's_sign": {"agree": 1, "disagree": 0, "too_close_to_tell": 1}, "on_each_pair's_order": {"agree": 1, "disagree": 0}, "mean_difference": -0.5, "mean_absolute_difference_as_percent_of_the_mean_size": 18.9, "mean_absolute_difference_in_changes_between_members_as_percent_of_their_mean_size": 15.1}, "r²SCAN-D4 against ωB97M-V": {"on_each_member's_sign": {"agree": 1, "disagree": 0, "too_close_to_tell": 1}, "on_each_pair's_order": {"agree": 1, "disagree": 0}, "mean_difference": -1.4, "mean_absolute_difference_as_percent_of_the_mean_size": 52.8, "mean_absolute_difference_in_changes_between_members_as_percent_of_their_mean_size": 22.6}}}, {"quantity": "log₁₀ K of binding, with no outer waters", "methods_and_checks": ["Single points in def2-TZVPD and SMD water, with any CCSD(T) in a local approximation (DLPNO) and near its basis limit, on B3LYP-D4's structures and vibrations of the lowest forms that a learned potential proposed, at 25 °C. Each species' form was chosen by ωB97M-V, allowing for outer waters, and so needn't be its lowest without them, or in another method. Against 553 binding constants that were measured, or follow from measured constants, ωB97M-V's values with no outer waters were 9.3 powers of ten off on average (185% of their mean size), with a mean error of +9.3. The other methods' average misses were: PBE0-D3(BJ) 10.0, r²SCAN-D4 10.1, LC-ωPBE-D3(BJ) 10.4, CCSD(T) 9.1 (on 188). Between like-charged cases that differ only in the ion or the ligand, the 2741 changes were off by 121% of their measured mean size, and 93% of the 1754 of a power of ten or more had the right sign. Within one oxidation state, the 2708 changes were off by 120% of their measured mean size, and 93% of the 1736 of a power of ten or more had the right sign. The check of ωB97M-V, whose marks were 2 powers of ten, 50% and 85%, was missed."], "members": [{"member": "Ag", "note": "[AgI₂]⁻ + I⁻ ⇌ [AgI₃]²⁻.", "ωB97M-V": 1.2, "PBE0-D3(BJ)": 0.9, "r²SCAN-D4": 1.0, "LC-ωPBE-D3(BJ)": 1.3, "CCSD(T)": 0.0}, {"member": "Au", "note": "[AuI₂]⁻ + I⁻ ⇌ [AuI₃]²⁻. Its record lists a doubt.", "ωB97M-V": -4.8, "PBE0-D3(BJ)": -5.3, "r²SCAN-D4": -5.7, "LC-ωPBE-D3(BJ)": -5.2, "CCSD(T)": -6.9}], "agreement": {"margin": 0.5, "all methods": {"on_each_member's_sign": {"agree": 1, "disagree": 0, "too_close_to_tell": 1}, "on_each_pair's_order": {"agree": 1, "disagree": 0}}, "PBE0-D3(BJ) against ωB97M-V": {"on_each_member's_sign": {"agree": 2, "disagree": 0}, "on_each_pair's_order": {"agree": 1, "disagree": 0}, "mean_difference": -0.4, "mean_absolute_difference_as_percent_of_the_mean_size": 13.3, "mean_absolute_difference_in_changes_between_members_as_percent_of_their_mean_size": 3.3}, "r²SCAN-D4 against ωB97M-V": {"on_each_member's_sign": {"agree": 2, "disagree": 0}, "on_each_pair's_order": {"agree": 1, "disagree": 0}, "mean_difference": -0.55, "mean_absolute_difference_as_percent_of_the_mean_size": 18.3, "mean_absolute_difference_in_changes_between_members_as_percent_of_their_mean_size": 11.7}, "LC-ωPBE-D3(BJ) against ωB97M-V": {"on_each_member's_sign": {"agree": 2, "disagree": 0}, "on_each_pair's_order": {"agree": 1, "disagree": 0}, "mean_difference": -0.15, "mean_absolute_difference_as_percent_of_the_mean_size": 8.3, "mean_absolute_difference_in_changes_between_members_as_percent_of_their_mean_size": 8.3}, "CCSD(T) against ωB97M-V": {"on_each_member's_sign": {"agree": 1, "disagree": 0, "too_close_to_tell": 1}, "on_each_pair's_order": {"agree": 1, "disagree": 0}, "mean_difference": -1.65, "mean_absolute_difference_as_percent_of_the_mean_size": 55.0, "mean_absolute_difference_in_changes_between_members_as_percent_of_their_mean_size": 15.0}}}, {"quantity": "the product's shortest bond from the centre to that ligand, in Å", "methods_and_checks": ["B3LYP-D4 in C-PCM water, with no outer waters. Each species' form was chosen by ωB97M-V, allowing for outer waters, and so needn't be its lowest without them, or in another method."], "members": [{"member": "Ag", "note": "In [AgI₃]²⁻.", "B3LYP-D4": 2.843}, {"member": "Au", "note": "In [AuI₃]²⁻.", "B3LYP-D4": 2.75}]}]}